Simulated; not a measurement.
{"formula": "Ba4Bi2O", "space_group": "I4/mmm", "property": "Seebeck coefficient against doping and temperature", "of": {"carriers": "electrons"}, "method": {"name": "Boltzmann equation at a constant relaxation time, on r²SCAN's bands with spin–orbit coupling and without rVV10", "program": "The DFT code and BoltzTraP2 26.3.1", "known_error": "In our tests on 18 doped crystals with gaps under 1 eV in r²SCAN, it missed 76 measured coefficients by 24 μV/K in the median, and nine in ten by under 100. Our checks add no k-points between the lines that a note describes, so a value can occasionally be off by several times what they show, above all where many bands cross near an edge, as in a supercell."}, "notes": ["Each mass is that of one parabolic band with as many electrons and the same conductivity or Seebeck coefficient. Those are of the electrons alone, and count the undoped crystal's own among them.", "The values without an axis are for grains of all orientations side by side.", "While one sign of carrier conducts, the coefficient depends on how the relaxation time changes with energy, and not on its length. The second set of values has scattering in proportion to the density of states, which in doped crystals missed measurements by more, nearly always falling short, and sometimes had the wrong sign.", "Doping only moves the Fermi level in the static crystal's bands, which is crude at 10²¹ per cm³. Phonon drag and polarons are left out, and whether the crystal can be so doped or so heated isn't calculated.", "The remaining notes are on the crystal's structure and ground state.", "The ground state's two gaps alone don't show whether spin–orbit coupling has inverted the bands.", "Without spin–orbit coupling, the gap in r²SCAN+rVV10 of a compound of Pb, Bi or Po can be far wider than the real one, as it is in PbTe and Bi₂Te₃.", "With spin–orbit coupling a gap in r²SCAN+rVV10 is usually too narrow, unless the bands are inverted, so it needn't be nearer the real one than the gap without."], "caution": "Some of these results are doubtful; see the notes after them.", "values": {"net_doping_per_cm3": [1e+18, 1e+19, 1e+20, 1e+21], "seebeck_coefficient_microvolt_per_K": {"300 K": [-306, -134, -42, null], "600 K": [-288, -220, -90, null], "900 K": [-49, -236, -146, -98]}, "seebeck_coefficient_with_scattering_by_density_of_states_microvolt_per_K": {"300 K": [-248, -81, -4, null], "600 K": [-267, -151, -16, null], "900 K": [-98, -171, -43, 31]}, "seebeck_coefficient_by_axis_microvolt_per_K": {"a": {"300 K": [-305, -133, -42, null], "600 K": [-279, -219, -91, null], "900 K": [-34, -232, -146, -92]}, "c": {"300 K": [-321, -148, -43, null], "600 K": [-392, -234, -83, null], "900 K": [-271, -284, -148, -147]}}, "conductivity_over_relaxation_time_1e18_per_ohm_m_s": {"300 K": [0.14, 1.2, 7.8, null], "600 K": [0.14, 1.0, 7.1, null], "900 K": [0.48, 0.93, 6.1, 31]}, "conductivity_over_relaxation_time_by_axis_1e18_per_ohm_m_s": {"a": {"300 K": [0.19, 1.7, 10, null], "600 K": [0.19, 1.4, 9.6, null], "900 K": [0.68, 1.3, 8.3, 41]}, "c": {"300 K": [0.032, 0.31, 2.5, null], "600 K": [0.033, 0.28, 2.2, null], "900 K": [0.093, 0.25, 1.8, 10]}}, "undoped_seebeck_coefficient_microvolt_per_K": {"300 K": 56, "600 K": 23, "900 K": 5}, "undoped_seebeck_coefficient_with_scattering_by_density_of_states_microvolt_per_K": {"300 K": -120, "600 K": -86, "900 K": -64}, "undoped_seebeck_coefficient_by_axis_microvolt_per_K": {"a": {"300 K": 83, "600 K": 43, "900 K": 21}, "c": {"300 K": -502, "600 K": -352, "900 K": -245}}, "undoped_conductivity_over_relaxation_time_1e18_per_ohm_m_s": {"300 K": 0.001, "600 K": 0.087, "900 K": 0.48}, "undoped_conductivity_over_relaxation_time_by_axis_1e18_per_ohm_m_s": {"a": {"300 K": 0.0014, "600 K": 0.12, "900 K": 0.67}, "c": {"300 K": 0.00014, "600 K": 0.013, "900 K": 0.082}}, "undoped_carriers_of_each_sign_per_cm3": {"300 K": 3500000000000000.0, "600 K": 3.9e+17, "900 K": 2.9e+18}, "fermi_level_above_the_conduction_band_bottom_eV": {"300 K": [-0.03, 0.06, 0.24, null], "600 K": [-0.11, 0.01, 0.22, null], "900 K": [-0.15, -0.05, 0.17, 0.49]}, "conductivity_mass_in_electron_masses": {"300 K": [0.21, 0.23, 0.36, null], "600 K": [0.26, 0.27, 0.4, null], "900 K": [0.34, 0.35, 0.46, 0.92]}, "seebeck_mass_in_electron_masses": {"300 K": [0.23, 0.24, 0.31, null], "600 K": [0.26, 0.27, 0.34, null], "900 K": [0.32, 0.33, 0.42, 1.2]}, "highest_power_factor_over_relaxation_time_1e10_W_per_m_K2_s": {"300 K": 4.9, "600 K": 16, "900 K": 30}, "doping_at_that_power_factor_per_cm3": {"300 K": 8e+20, "600 K": 9e+20, "900 K": 1e+21}, "seebeck_coefficient_at_that_power_factor_microvolt_per_K": {"300 K": -43, "600 K": -75, "900 K": -98}, "with_a_coefficient_of_at_least_100_microvolt_per_K": {"highest_power_factor_over_relaxation_time_1e10_W_per_m_K2_s": {"300 K": 2.2, "600 K": 6.0, "900 K": 29}, "doping_at_that_power_factor_per_cm3": {"300 K": 9e+18, "600 K": 4e+19, "900 K": 9e+20}, "seebeck_coefficient_at_that_power_factor_microvolt_per_K": {"300 K": -139, "600 K": -133, "900 K": -101}}, "gap_of_these_bands_eV": 0.36}, "structure": {"cell": {"a": 5.285, "c": 18.475}, "sites": [["Ba", "4c", 0, 0.5, 0], ["Ba", "4e", 0, 0, 0.1693], ["Bi", "4e", 0, 0, 0.3615], ["O", "2a", 0, 0, 0]], "relaxed_in": "r²SCAN+rVV10", "starting_structure": "a calculated one from the Open Quantum Materials Database"}, "ground_state": {"method": "r²SCAN+rVV10", "program": "dft", "energy_above_hull_meV_per_atom": 0, "magnetic_order": "none"}, "notes_on_the_results": {"notes": ["The undoped crystal's own electrons and holes change the coefficient by 10 μV/K or more up to 10¹⁸ per cm³ at 600 K and up to 10¹⁹ at 900 K, and the second set's often at heavier doping and lower temperature too. Those values hang on the gap, and on giving electrons and holes the same relaxation time. r²SCAN usually makes a gap too narrow. HSE06 gives these bands a gap of 0.48 eV.", "The bands have a gap of 0.36 eV, against a gap of 0.88 eV without spin–orbit coupling.", "Within 0.3 eV of their bottom, the conduction bands have minima at the zone-boundary point k = (0, 0, 1) (one valley). Here k is in the reciprocal axes of the conventional cell. Valleys with a barrier of under 15 meV between them count as one. Where two bands cross, the interpolation can make the crossing look like a valley.", "The sums count the calculated bands' states within 1.2 eV of the band edges, with BoltzTraP2's limit on the Fermi function's argument (fd._FD_XMAX) set to 60. For the second set, our script finds the mean squared velocity at each energy in bins of 0.005 meV, on up to eight randomly shifted k-meshes.", "BoltzTraP2 interpolated the bands from 209 k-points that symmetry leaves distinct, and misses further points near the edges by about 1 meV. The crystal's lattice planes lie up to 9.2 Å apart, so each k-point near a band edge was put on a line of 12 across the zone, at right angles to those planes. As a check, the sums were repeated with lines of half as many, and with a Fourier series that is smoother from one line to the next, each time with other random shifts. That changes the given tables of Seebeck coefficients and conductivities by 4% or less, with a coefficient's size taken as at least 86 μV/K and at most 500.", "The undoped values hang on the gap, and the coefficient above all on the assumption that electrons and holes have the same relaxation time. At 300, 600 and 900 K the two sets disagree even in its sign, so the bands alone don't settle it. At 300 K they hold only for a perfect crystal, since a real one's defects can outnumber so few carriers.", "A null Seebeck coefficient at one doping is where the Fermi level would lie over 0.5 eV beyond the gap, which wasn't calculated.", "The highest power factor is sought among the dopings of 10¹⁷ to 10²¹ per cm³ that give the coefficient the carriers' own sign, and leave the Fermi level within 0.5 eV of the gap. At 300, 600 and 900 K it is still rising at one of those limits. At 300, 600 and 900 K its coefficient is under 100 μV/K in size, so the carriers' own conduction of heat would leave a poor thermoelectric."]}, "run_times": {"this_property": ["r²SCAN single point, 2 runs (7 atoms): 6 s (36 k-points) and 8 s (147 k-points) on 4 vCPUs (AMD EPYC).", "r²SCAN single point with band energies, 2 runs (7 atoms, 100 k-points): 7 s (bands at 3 k-points) and 14 s (bands at 59 k-points) on 4 vCPUs (AMD EPYC).", "r²SCAN+SOC single point with band energies, 4 runs (7 atoms, 64 k-points): from 9 s (bands at 20 k-points) to 14 s (bands at 23 k-points) on 16 vCPUs (AMD EPYC), summing to 49 s.", "r²SCAN+SOC single point with band energies (7 atoms, 64 k-points, bands at 121 k-points): 6.4 min on 4 vCPUs (Intel Xeon).", "BoltzTraP2, band interpolation and Boltzmann transport, 3 runs (7 atoms, 10 bands): from 9 s to 16 s (both of those: 209 irreducible k-points) on 4 vCPUs (AMD EPYC), summing to 38 s.", "BoltzTraP2, band interpolation and search for valleys (7 atoms, 10 bands, 94 irreducible k-points): 5 s on 4 vCPUs (AMD EPYC).", "Together these used 44 vCPU-minutes."]}}